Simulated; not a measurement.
{"formula": "K2Ag2GeSe4", "space_group": "Fddd", "property": "spin–orbit splittings at the band edges", "method": {"name": "r²SCAN with spin–orbit coupling", "program": "dft", "known_error": "In our tests on 11 semiconductors with no atom heavier than tellurium, r²SCAN's split-off energies were typically 5% under the measured ones (in Carrier and Wei, arXiv:cond-mat/0403409), while its gaps are usually too narrow, and its spin splittings have had only one test against measurement (Sakano et al., arXiv:1205.3005)."}, "notes": ["The bands, and so the gap, were made self-consistent with spin–orbit coupling, with no atom moved.", "The crystal has an inversion, which with time reversal keeps every level twofold, so no band's spins are split.", "Coordinates of k are in the reciprocal axes of the conventional cell.", "The remaining notes are on the crystal's structure and ground state.", "r²SCAN+rVV10 puts Cu's and Ag's filled d levels too high, so such a compound's gap is typically 0.6 to 1.1 eV too narrow, and can close."], "values": {"r²SCAN_gap_without_the_coupling_eV": 1.51, "r²SCAN_gap_with_the_coupling_eV": 1.51, "valence_top_at": "near k = (0.28, 1, 1)", "conduction_bottom_at": "Γ", "valence_spin_splitting_meV": 0, "valence_spin_splitting_coefficient_α_eV_Å": 0, "conduction_spin_splitting_meV": 0, "conduction_spin_splitting_coefficient_α_eV_Å": 0}, "measured": ["Measured on K2Ag2GeSe4 (orthorhombic): band gap 2.0 eV."], "structure": {"origin_choice": 2, "cell": {"a": 6.613, "b": 13.646, "c": 21.678}, "sites": [["K", "16g", 0.125, 0.125, 0.3111], ["Ag", "16g", 0.125, 0.125, 0.552], ["Ge", "8a", 0.125, 0.125, 0.125], ["Se", "32h", 0.07, 0.267, 0.4371]], "relaxed_in": "r²SCAN+rVV10", "starting_structure": "a calculated one from the Materials Project"}, "ground_state": {"method": "r²SCAN+rVV10", "program": "dft", "energy_above_hull_meV_per_atom": 0, "magnetic_order": "none"}, "notes_on_the_results": {"notes": ["Without the coupling, neither edge is a threefold level that lies clear of the other bands, so no split-off energy is given."]}, "run_times": {"this_property": ["r²SCAN single point, 2 runs (18 atoms): 19 s (24 k-points) and 21 s (81 k-points) on 4 vCPUs (AMD EPYC).", "r²SCAN single point with band energies, 2 runs (18 atoms, 24 k-points): 15 s (bands at 32 k-points) and 16 s (bands at 46 k-points) on 16 vCPUs (AMD EPYC).", "r²SCAN single point with band energies (18 atoms, 24 k-points, bands at 15 k-points): 27 s on 4 vCPUs (AMD EPYC).", "r²SCAN+SOC single point with band energies (18 atoms, 24 k-points, with a search for the band edges over many further k-points): 41 s on 16 vCPUs (AMD EPYC).", "Together these used 24 vCPU-minutes."]}}